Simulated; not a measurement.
{"formula": "SrCa2Se3", "space_group": "Immm", "property": "Bader charges", "method": {"name": "r²SCAN+rVV10, with Bader's analysis of the density", "program": "our DFT code", "known_error": "In our tests on over 100 crystals, our DFT code's and VASP's mean charges of an element differed by 0.01 e in the median, and by about 0.3 e at most, in perchlorates, where our DFT code's match a calculation with all the electrons."}, "notes": ["A Bader charge is not an oxidation state: in a salt it's usually smaller, and in an alloy it also counts how the atoms share the space.", "Our own script averages the atoms' charges, and gives any maximum of the density on a bond between two like atoms of a non-metal or metalloid to those atoms.", "The remaining notes are on the crystal's structure and ground state.", "The gap in r²SCAN+rVV10 is typically 20 to 30% too narrow, by our tests."], "caution": "The crystal's structure or ground state is in some doubt; see the notes after the results.", "structure": {"cell": {"a": 4.253, "b": 6.04, "c": 12.774}, "sites": [["Sr", "2a", 0, 0, 0], ["Ca", "4i", 0, 0, 0.3337], ["Se", "2d", 0.5, 0, 0.5], ["Se", "4j", 0.5, 0, 0.174]], "relaxed_in": "r²SCAN+rVV10", "starting_structure": "a calculated one from the Alexandria database"}, "values": {"mean_charges_e": {"Sr": 1.49, "Ca": 1.51, "Se": -1.5}, "mean_basin_volumes_Å3": {"Sr": 18.6, "Ca": 14.1, "Se": 39.1}}, "ground_state": {"method": "r²SCAN+rVV10", "program": "our DFT code", "energy_above_hull_meV_per_atom": 15, "magnetic_order": "none"}, "notes_on_the_results": {"notes": ["The remaining notes are on the crystal's structure and ground state.", "Another structure of this formula, one from OQMD in space group P-3m1, lies 5 meV per atom below the crystal."]}, "run_times": {"this_property": ["Our DFT code, r²SCAN+rVV10 single point with Bader charges (6 atoms, 240 k-points): 18 s on 4 vCPUs (AMD EPYC)."]}}